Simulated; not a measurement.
{"formula": "Zn2FeV3O11", "space_group": "P-1", "property": "band gap and magnetic moments under pressure", "method": {"name": "r²SCAN+U (U = 2.5 eV on Fe and 1 eV on V), from cells of slightly less and more volume with the shape and atoms relaxed, at 0 K", "program": "dft", "known_error": "In our tests of r²SCAN on nine mostly stiff crystals without moments, the gap's dE/d ln V was on average 1.0 eV from the measured one and its dE/dP 7 meV per GPa, though a soft crystal's error per GPa can be many times that, and those tests say nothing of a magnet's slopes."}, "notes": ["The remaining notes are on the crystal's structure and ground state.", "In our tests on oxides, the gap in r²SCAN with a U missed measured ones by 0.5 eV on average, and was about as often too wide as too narrow.", "r²SCAN+U can choose the wrong magnetic order, or give one to a crystal that really has none."], "structure": {"cell": {"a": 6.5, "b": 6.819, "c": 9.881, "alpha": 97.74, "beta": 102.25, "gamma": 100.97}, "sites": [["Zn", "2i", 0.1767, 0.3784, 0.3355], ["Zn", "2i", 0.2137, 0.9932, 0.7182], ["Fe", "2i", 0.3062, 0.3231, 0.9967], ["V", "2i", 0.2492, 0.8242, 0.0243], ["V", "2i", 0.3034, 0.9257, 0.384], ["V", "2i", 0.3243, 0.5132, 0.7089], ["O", "2i", 0.0135, 0.2826, 1.0069], ["O", "2i", 0.1107, 0.0647, 0.3493], ["O", "2i", 0.152, 0.6802, 0.7199], ["O", "2i", 0.1916, 0.6846, 0.356], ["O", "2i", 0.2548, 0.2995, 0.783], ["O", "2i", 0.287, 0.0268, 0.936], ["O", "2i", 0.3038, 0.4291, 0.5423], ["O", "2i", 0.3509, 0.9239, 0.1945], ["O", "2i", 0.3749, 0.6234, 0.9862], ["O", "2i", 0.3861, 0.9908, 0.5776], ["O", "2i", 0.3958, 0.3735, 0.2153]], "relaxed_in": "r²SCAN+U (U = 2.5 eV on Fe and 1 eV on V)", "starting_structure": "a calculated one from the Materials Project"}, "values": {"gap_slope_with_pressure_meV_per_GPa": -8.2, "gap_slope_with_log_volume_eV": 1.08, "least_direct_gap_slope_with_log_volume_eV": 1.29, "log_moment_slope_with_log_volume": 0.04, "hydrostatic_bulk_modulus_GPa": 132}, "ground_state": {"method": "r²SCAN+U", "program": "dft", "energy_above_hull_meV_per_atom": 4, "band_gap_eV": 2.43, "magnetic_order": "antiferromagnetic"}, "notes_on_the_results": {"notes": ["With 2% less and more volume (steps of 0.02 in ln V), and the shape and atoms relaxed, in the same magnetic order, the pressure changes by +2.75 and −2.52 GPa, which is a bulk modulus of 132 GPa. Each 1% of volume changes a by 0.24%, b by 0.32% and c by 0.39%, and the angles too.", "The r²SCAN+U gap changes by −25 meV when squeezed and by +19 meV when stretched, so dE/d ln V is 1.08 eV and dE/dP is −8.2 meV per GPa.", "The least direct gap changes by −29 meV when squeezed and by +23 meV when stretched, so its dE/d ln V is 1.29 eV and its dE/dP is −9.8 meV per GPa.", "The integral of the spin density's size, which is 0.29 μB per atom, changes by −0.08% when squeezed and by +0.07% when stretched, so d ln m/d ln V is 0.04."]}, "run_times": {"this_property": ["r²SCAN+U relaxation in a fixed cell, 11 runs (68 atoms, 60 k-points, spin-polarised): from 3.4 min (2 steps) to 6.7 min (6 steps) on 16 vCPUs, summing to 59 min.", "r²SCAN+U single point with band energies, 3 runs (68 atoms, 60 k-points, spin-polarised): from 2.3 min (bands at 54 k-points) to 3.3 min (bands at 41 k-points) on 16 vCPUs (AMD EPYC), summing to 8.1 min.", "Together these used 18 vCPU-hours."]}}